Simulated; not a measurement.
{"material": "amorphous SiO₂/largely crystalline HfO₂ with an oxide layer of 50% Ba and 50% La", "family": "dipole layers between amorphous silica and largely crystalline hafnia", "design": {"dopant": "Ba", "codopant": "La", "share": 50}, "added_cations_1e14_per_cm2": {"Ba": 3.63, "La": 3.63}, "method": "Learned potentials made this structure. NEP89 quenched the two films, and PET-MAD relaxed them, and then, with every mass set to 25 u, melted the middle of the stack at 5000 K, held it at 3200 K for 4.5 ps, cooled it to 1400 K in 9 ps and then to 100 K, and relaxed it. r²SCAN at 500 eV (PAW, Γ point, dipole correction) then relaxed it for up to 12 steps, towards 0.12 eV/Å. Atoms tagged 0 stayed where the potentials put them, and those tagged 2 moved as one body. The undoped stacks' and crystalline oxides' values were calculated beforehand in the DFT code, with the same PAW files. A threshold shift is the vacuum step of a blank, which is the same stack with a layer of HfO₂, less this stack's.", "check_against_measurements": "This method missed its check: for six elements, differences between mean shifts were 0.32 V off, where 0.25 was allowed and predicting no change gives 0.44. That supports a large change's direction, and not its size. The other quantities are unchecked. No measured shift was compared for Ba.", "limits": "There is no silicon channel, gate metal or fixed charge, and the layer was put at the interface by hand. The potentials have no explicit long-range electrostatics. PET-MAD's energies favour large dipoles more than r²SCAN's do, so it probably exaggerates differences between layers. The slab's free faces can set its gap. The melt's height is fixed by an assumed volume for each oxide, which the added thickness mostly repeats.", "note": "This is one small glass. Its step scatters from glass to glass by 0.6 to 1.2 V, depending on the layer, so only the mean of many is a prediction. A state's shares are as the DFT code divides it among the atoms, and another division would give other shares.", "zero_of_the_shifts": "The blank only adds HfO₂ to HfO₂, which should shift nothing, yet its vacuum step lies 0.26 ± 0.05 V from that of the stack with no layer, for an unknown cause. So the zero of these shifts is unsure by about that much, and those from the blank were mostly more negative than the measured ones.", "threshold_shift_of_all_cells_V": {"mean": -1.017, "standard_error": 0.071, "cells": 128, "mean_from_the_stack_with_no_layer": -0.752}, "r2SCAN": {"vacuum_step_hafnia_less_silica_eV": -0.472, "slab_gap_eV": 4.481, "highest_filled_state_shares": {"O": 0.95, "Si": 0.0, "Hf": 0.05, "La": 0.0, "Ba": 0.0}, "lowest_empty_state_shares": {"O": 0.65, "Si": 0.2, "Hf": 0.05, "La": 0.06, "Ba": 0.04}, "threshold_shift_V": -0.262, "largest_force_left_eV_per_angstrom": 0.096, "dopants": {"Ba": {"effective_coordination_number": 5.38, "oxygen_bond_angstrom": 2.68, "share_of_its_oxygens_on_Si": 0.75, "share_of_its_oxygens_on_Hf": 0.5}, "La": {"effective_coordination_number": 5.1, "oxygen_bond_angstrom": 2.405, "share_of_its_oxygens_on_Si": 0.44, "share_of_its_oxygens_on_Hf": 0.67}}, "Si_O_Si_bridges": 39, "oxygens_on_one_Si": 18, "O_O_bonds": 0}, "structure_from_the_learned_potentials": {"cell_angstrom": [10.5, 10.5, 30.0], "elements": "O O Si O O O O O O O Si O O O Si Si O O Si Si O O Si Si O O Si O Si Si O Si Si Si Si Si O Si Si O Si O Si O O O O O Si O O O O O O Si O O O O O O O Si O O Si O O O O O O Hf Hf Hf O O O Hf O O O O O Hf O O O Hf Hf Hf O O O Hf O O O O O Hf O O O O O O O Hf O O O O Hf O Hf O O Hf Hf O O O Hf O O O O O Hf O Hf Hf Hf Hf O Hf O O O Hf O Hf O O O La Ba Ba La O O O O Ba La La O O O Ba", "tags": "101000101101001011110110100000111000111111111010111100001000001000010111221122212111221111121222212112122121221211111212211122222221111211122221111111111111111111", "positions_angstrom": [[8.572, 9.266, 10.079], [10.096, 2.97, 6.242], [0.95, 9.538, 11.123], [10.276, 7.886, 8.365], [8.275, 9.634, 7.721], [0.673, 5.413, 7.483], [7.942, 4.266, 10.691], [6.567, 9.819, 5.576], [1.106, 6.111, 9.848], [1.482, 2.229, 12.517], [7.968, 6.648, 6.59], [9.1, 7.708, 16.231], [10.433, 0.871, 7.786], [6.603, 4.826, 8.582], [6.861, 9.569, 12.861], [10.237, 1.318, 6.231], [4.388, 5.127, 16.327], [8.843, 4.43, 16.908], [9.096, 4.043, 15.292], [1.349, 4.887, 10.868], [8.426, 7.992, 5.735], [3.819, 1.989, 11.338], [3.954, 6.682, 16.091], [3.906, 7.888, 8.14], [3.914, 7.248, 11.991], [9.047, 0.356, 5.607], [1.273, 0.52, 8.617], [5.052, 3.951, 6.761], [8.095, 9.594, 6.108], [8.754, 8.41, 8.673], [5.35, 3.983, 10.778], [5.082, 7.716, 11.01], [4.043, 3.175, 10.242], [2.573, 0.771, 6.077], [4.541, 2.48, 7.212], [5.128, 10.182, 6.242], [2.245, 10.336, 11.725], [2.266, 1.443, 11.391], [8.751, 0.2, 10.904], [7.578, 0.359, 12.02], [6.535, 4.958, 10.197], [5.865, 8.927, 11.741], [3.059, 1.471, 16.221], [2.728, 4.14, 10.355], [1.565, 5.5, 12.374], [2.347, 10.496, 7.513], [8.321, 4.944, 14.242], [4.578, 6.407, 7.992], [9.23, 3.367, 10.179], [0.028, 3.926, 10.979], [6.161, 6.471, 10.684], [8.916, 1.743, 10.328], [7.896, 7.128, 8.159], [5.435, 1.147, 6.924], [3.135, 2.264, 6.416], [9.962, 4.317, 7.204], [10.16, 10.413, 11.685], [4.354, 2.448, 8.818], [2.32, 7.533, 7.902], [6.473, 6.124, 6.233], [8.878, 5.3, 6.48], [1.109, 0.936, 5.396], [4.352, 8.302, 9.652], [0.96, 6.769, 8.377], [9.624, 3.639, 8.65], [4.681, 8.892, 7.127], [5.628, 5.337, 7.384], [1.734, 1.585, 9.783], [3.78, 10.468, 5.318], [0.928, 8.053, 11.607], [2.991, 2.89, 17.114], [0.962, 9.718, 9.526], [5.77, 5.548, 22.672], [7.025, 2.046, 24.253], [5.674, 5.517, 20.45], [0.35, 2.222, 20.452], [8.494, 5.55, 22.858], [5.771, 2.047, 22.671], [5.733, 0.298, 24.628], [3.298, 7.435, 19.258], [5.732, 7.303, 24.628], [4.593, 0.273, 20.988], [4.754, 1.991, 18.995], [4.652, 8.999, 18.996], [0.478, 3.799, 24.62], [9.61, 7.299, 23.146], [1.985, 1.224, 20.05], [1.464, 3.903, 19.836], [9.728, 3.883, 21.082], [2.212, 7.308, 13.017], [7.82, 2.736, 17.567], [7.027, 9.045, 24.253], [9.934, 0.287, 20.899], [3.246, 2.049, 22.867], [5.774, 9.044, 22.67], [9.608, 3.799, 23.145], [0.479, 0.298, 24.62], [7.2, 9.09, 18.647], [8.495, 9.048, 22.859], [4.134, 5.532, 19.099], [4.562, 7.307, 20.989], [4.358, 7.301, 23.158], [9.795, 7.306, 21.015], [8.175, 7.297, 24.676], [2.92, 3.799, 24.68], [10.441, 5.838, 18.648], [5.732, 3.801, 24.628], [3.154, 6.589, 14.67], [8.173, 3.799, 24.672], [1.77, 9.048, 24.253], [7.018, 7.029, 20.272], [0.478, 7.298, 24.62], [0.227, 4.07, 15.164], [3.707, 0.263, 17.147], [5.95, 1.888, 20.607], [3.945, 1.781, 14.919], [3.487, 0.333, 19.253], [0.521, 5.543, 22.664], [7.136, 0.049, 20.734], [1.772, 5.546, 24.252], [7.027, 5.549, 24.253], [1.79, 7.081, 20.511], [5.035, 3.703, 21.086], [9.99, 2.143, 18.605], [9.608, 0.3, 23.147], [3.243, 9.051, 22.867], [2.919, 0.299, 24.682], [3.244, 5.55, 22.866], [0.518, 2.047, 22.665], [8.174, 0.297, 24.675], [4.359, 0.3, 23.159], [2.098, 9.205, 19.228], [8.473, 0.137, 19.174], [0.491, 8.878, 20.503], [6.09, 8.824, 20.448], [4.36, 3.801, 23.156], [6.522, 4.548, 18.794], [4.765, 3.873, 17.841], [2.872, 7.152, 17.267], [0.52, 9.044, 22.665], [8.491, 2.048, 22.859], [1.772, 2.048, 24.252], [2.918, 7.299, 24.681], [0.439, 5.512, 20.542], [8.029, 8.553, 13.212], [1.515, 1.083, 15.931], [6.076, 2.882, 16.679], [8.43, 6.901, 18.204], [6.226, 2.39, 13.975], [0.968, 8.996, 16.724], [0.787, 3.882, 17.582], [5.2, 7.706, 16.136], [7.906, 0.718, 17.305], [8.541, 2.501, 15.335], [9.847, 9.099, 18.881], [10.348, 1.033, 14.103], [9.355, 7.076, 14.099], [5.964, 9.764, 16.593], [7.59, 2.148, 19.5], [0.946, 8.214, 14.276], [6.248, 10.262, 14.185], [2.626, 3.911, 14.182]]}, "structure_after_r2SCAN": {"cell_angstrom": [10.5, 10.5, 30.0], "elements": "O O Si O O O O O O O Si O O O Si Si O O Si Si O O Si Si O O Si O Si Si O Si Si Si Si Si O Si Si O Si O Si O O O O O Si O O O O O O Si O O O O O O O Si O O Si O O O O O O Hf Hf Hf O O O Hf O O O O O Hf O O O Hf Hf Hf O O O Hf O O O O O Hf O O O O O O O Hf O O O O Hf O Hf O O Hf Hf O O O Hf O O O O O Hf O Hf Hf Hf Hf O Hf O O O Hf O Hf O O O La Ba Ba La O O O O Ba La La O O O Ba", "tags": "101000101101001011110110100000111000111111111010111100001000001000010111221122212111221111121222212112122121221211111212211122222221111211122221111111111111111111", "positions_angstrom": [[8.587, 9.234, 10.073], [10.096, 2.97, 6.242], [1.173, 9.428, 11.057], [10.276, 7.886, 8.365], [8.275, 9.634, 7.721], [0.673, 5.413, 7.483], [7.933, 4.174, 10.672], [6.567, 9.819, 5.576], [1.018, 6.101, 9.854], [1.337, 1.976, 12.546], [7.968, 6.648, 6.59], [9.252, 7.051, 16.182], [10.433, 0.871, 7.786], [6.603, 4.826, 8.582], [7.109, 9.268, 12.869], [10.237, 1.318, 6.231], [4.6, 4.405, 16.174], [8.959, 3.748, 16.985], [9.237, 3.476, 15.352], [1.335, 4.834, 10.798], [8.426, 7.992, 5.735], [3.713, 2.115, 11.381], [4.223, 5.997, 15.994], [3.906, 7.888, 8.14], [4.073, 7.168, 12.024], [9.047, 0.356, 5.607], [1.273, 0.52, 8.617], [5.052, 3.951, 6.761], [8.095, 9.594, 6.108], [8.754, 8.41, 8.673], [5.308, 4.011, 10.746], [5.178, 7.672, 10.997], [4.006, 3.208, 10.212], [2.573, 0.771, 6.077], [4.541, 2.48, 7.212], [5.128, 10.182, 6.242], [2.438, 10.302, 11.588], [2.222, 1.401, 11.377], [8.886, 0.107, 10.942], [7.818, 0.16, 12.17], [6.548, 4.917, 10.192], [6.044, 8.839, 11.709], [3.187, 0.802, 16.126], [2.689, 4.163, 10.161], [1.635, 5.295, 12.332], [2.347, 10.496, 7.513], [8.362, 4.362, 14.354], [4.578, 6.407, 7.992], [9.238, 3.292, 10.174], [0.034, 3.862, 10.962], [6.256, 6.441, 10.66], [8.962, 1.663, 10.366], [7.896, 7.128, 8.159], [5.435, 1.147, 6.924], [3.135, 2.264, 6.416], [9.962, 4.317, 7.204], [10.332, 10.245, 11.601], [4.354, 2.448, 8.818], [2.32, 7.533, 7.902], [6.473, 6.124, 6.233], [8.878, 5.3, 6.48], [1.109, 0.936, 5.396], [4.399, 8.266, 9.659], [0.96, 6.769, 8.377], [9.624, 3.639, 8.65], [4.681, 8.892, 7.127], [5.628, 5.337, 7.384], [1.694, 1.591, 9.774], [3.78, 10.468, 5.318], [1.286, 7.976, 11.603], [3.211, 2.174, 17.095], [1.062, 9.66, 9.468], [6.035, 4.66, 22.591], [7.29, 1.158, 24.173], [5.914, 4.653, 20.374], [0.602, 1.354, 20.398], [8.758, 4.662, 22.778], [6.036, 1.158, 22.59], [5.998, -0.591, 24.547], [3.555, 6.622, 19.197], [5.996, 6.415, 24.547], [4.826, -0.594, 20.894], [5.026, 1.13, 18.872], [4.904, 8.19, 18.885], [0.743, 2.91, 24.539], [9.874, 6.41, 23.066], [2.241, 0.387, 19.944], [1.71, 3.018, 19.747], [9.994, 3.019, 21.004], [2.376, 7.008, 13.042], [7.984, 2.01, 17.596], [7.292, 8.157, 24.173], [10.188, -0.586, 20.838], [3.51, 1.161, 22.787], [6.038, 8.155, 22.589], [9.873, 2.91, 23.065], [0.744, -0.59, 24.54], [7.465, 8.275, 18.583], [8.76, 8.159, 22.779], [4.393, 4.714, 18.998], [4.815, 6.458, 20.902], [4.622, 6.413, 23.077], [10.044, 6.422, 20.916], [8.44, 6.408, 24.596], [3.185, 2.91, 24.599], [10.753, 4.997, 18.563], [5.997, 2.912, 24.548], [3.359, 6.091, 14.6], [8.437, 2.91, 24.591], [2.035, 8.159, 24.172], [7.239, 6.172, 20.161], [0.743, 6.41, 24.54], [0.349, 3.688, 15.204], [3.818, -0.471, 16.991], [6.167, 1.032, 20.53], [3.968, 1.202, 14.788], [3.732, -0.486, 19.14], [0.786, 4.654, 22.583], [7.38, -0.795, 20.673], [2.036, 4.658, 24.171], [7.292, 4.66, 24.172], [2.054, 6.217, 20.445], [5.239, 2.837, 21.0], [10.193, 1.254, 18.569], [9.873, -0.589, 23.067], [3.508, 8.163, 22.787], [3.184, -0.589, 24.602], [3.508, 4.662, 22.785], [0.783, 1.158, 22.585], [8.439, -0.591, 24.594], [4.624, -0.589, 23.078], [2.357, 8.368, 19.204], [8.721, -0.663, 19.12], [0.736, 8.002, 20.439], [6.334, 7.993, 20.358], [4.624, 2.913, 23.076], [6.744, 3.643, 18.744], [4.954, 3.113, 17.724], [3.17, 6.424, 17.201], [0.785, 8.155, 22.585], [8.756, 1.159, 22.778], [2.037, 1.16, 24.171], [3.182, 6.41, 24.6], [0.728, 4.638, 20.452], [8.279, 8.217, 13.114], [1.595, 0.528, 15.967], [6.274, 2.111, 16.603], [8.724, 6.119, 18.192], [6.357, 1.965, 14.056], [1.233, 8.29, 16.728], [0.953, 2.963, 17.504], [5.507, 6.967, 16.03], [8.086, -0.026, 17.277], [8.798, 1.896, 15.36], [10.108, 8.276, 18.814], [10.392, 0.261, 14.169], [9.407, 6.512, 14.088], [6.209, 9.053, 16.565], [7.841, 1.329, 19.508], [1.002, 7.759, 14.262], [6.496, 9.82, 14.252], [2.682, 3.449, 14.125]]}, "run_times": ["melt and quench of 2 cells with the learned potential PET-MAD, 64 runs (162 atoms): 1,986 to 5,332 s each on 4 vCPUs (AMD EPYC, Intel Xeon).", "r²SCAN relaxation, 128 runs (162 atoms): 138 to 1,000 s each on 16 vCPUs (AMD EPYC, Intel Xeon).", "HSE06 single point, 4 runs (162 atoms): 457 to 751 s each on 16 vCPUs (AMD EPYC)."]}